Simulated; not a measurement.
{"formula": "EuSnP", "space_group": "P4/nmm", "property": "Mössbauer parameters", "of": {"nucleus": "119Sn"}, "method": {"name": "r²SCAN+rVV10", "program": "dft", "known_error": "In our tests its isomer shifts missed 27 measured ones by 0.12 mm/s on average, and its splittings were typically a quarter off, and too large for tin(II)."}, "notes": ["The parameters are for atoms at rest. Velocities are for the γ ray of 23.87 keV. The splitting has the sign of eQVzz, for the excited level's tabulated quadrupole moment Q of −132 mb (Stone, IAEA, INDC(NDS)-0833, 2021).", "The hyperfine field rests on the calculated magnetic order, leaves out its orbital and dipolar parts, and isn't given as a value. At Sb in Pd₂MnSb it was 15% too large (Phys. Rev. C 13, OSTI 7362589).", "The isomer shift is against CaSnO₃ or SnO₂, from the density at the nucleus by a straight line that is fitted to the measured shifts of 27 sites. How well it ranks similar crystals hasn't been tested.", "Spin–orbit coupling is left out, which can move the gradients at and beside Eu and Sn. In our tests it moved some heavy elements' by next to nothing, and Bi's in Bi₂Se₃ by over half.", "The gradients are those of the magnetic state, whose order, uneven filling of the orbitals or slight distortion can give a site a gradient or an asymmetry that the structure's symmetry forbids.", "The remaining notes are on the crystal's structure and ground state.", "r²SCAN puts Eu's filled 4f levels too high, which narrows the gap of a compound of divalent Eu or closes it, and its volume can be 5% too small. It also binds trivalent Eu too weakly, by about 0.6 eV for each Eu atom beyond its usual error, in our test against measurement."], "caution": "The crystal's structure or ground state is in some doubt; see the notes after the results.", "structure": {"origin_choice": 2, "cell": {"a": 4.246, "c": 8.662}, "sites": [["Eu", "2c", 0.25, 0.25, 0.1695], ["Sn", "2c", 0.25, 0.25, 0.5481], ["P", "2c", 0.25, 0.25, 0.8352]], "relaxed_in": "r²SCAN+rVV10", "starting_structure": "a measured one from the Crystallography Open Database"}, "values": {"sites": {"Sn": {"isomer_shift_mm_per_s": 2.23, "quadrupole_splitting_mm_per_s": 0.96, "Vzz_1e21_V_per_m2": -11.6, "asymmetry": 0, "Vzz_axis": "along c (towards a neighbouring P)", "contact_hyperfine_field_T": null}}}, "ground_state": {"method": "r²SCAN+rVV10", "program": "dft", "energy_above_hull_meV_per_atom": 0, "magnetic_order": "ferromagnetic"}, "notes_on_the_results": {"notes": ["At Sn the calculation gives a contact hyperfine field of −3.3 T, counted as positive along the crystal's net spin moment.", "By Löwdin's projections, Sn's valence shell holds 1.42 s and 2.46 p electrons, of which the p orbital along the axis of Vzz holds 0.83 electrons, and the two across it 0.82 each on average. These counts move charge from anions to cations, so they compare only between sites with like neighbours, and to about 0.03 electron. In our tests an imbalance of under 0.2 electron followed the gradient poorly. In a few test crystals an s electron was worth about +3.6 mm/s of shift, and a p electron −0.4.", "The remaining notes are on the crystal's structure and ground state.", "Spin–orbit coupling takes the ground state's density of states at the Fermi level from 0.58 to 0.77 per eV per atom. So large a change may come from a sharp peak, and is then unreliable.", "r²SCAN+rVV10 can choose the wrong magnetic order in a metal."]}, "run_times": {"this_property": ["r²SCAN+rVV10 single point with electric field gradients, 2 runs (6 atoms, spin-polarised): 26 s (1,210 k-points) and 41 s (2,560 k-points) on 16 vCPUs (AMD EPYC).", "r²SCAN+rVV10 single point (6 atoms, 512 k-points, spin-polarised): 46 s on 4 vCPUs (AMD EPYC).", "Together these used 21 vCPU-minutes."]}}